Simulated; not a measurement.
{"material": "Y3Pd4", "space_group": "R-3 (148)", "method": "Plane-wave PAW DFT in our DFT code, on a perfect, fully ordered crystal, which may really be disordered, or stable only at another pressure or temperature. The main method, r²SCAN, relaxed it at 0 K within its space group, and searched its primitive cell for a lower electronic or magnetic state. Its Fermi surface is in r²SCAN, PBEsol, LAK (the meta-GGA of Lebeda, Aschebrock and Kümmel), HSE06 and r²SCAN with spin–orbit coupling, all from that structure and any moments, with no further search. Spin–orbit coupling is left out unless it's named. The interpolated bands were cut into sheets at a row of energies, for a thermal mean at 295 K, and Chambers's formula was summed over the electrons' semiclassical orbits on them, without magnetic breakdown. Except in any section on phonons, the scattering isn't calculated. Every state is assumed to have either the same mean free path λ or the same relaxation time, whose size then cancels from the weak-field Hall coefficient. In r²SCAN, PBEsol, LAK, HSE06 and r²SCAN with spin–orbit coupling the sheets are the program's coarser ones, since the run with the usual ones failed. The Hall tensors for assumed scattering in r²SCAN, PBEsol, LAK, HSE06 and r²SCAN with spin–orbit coupling, at 295 K, and any bands' parts of them, come instead from further runs, in which our own code summed the weak-field limit of Chambers's formula over the sheets' triangles, with no orbits. Those sheets were cut at the usual accuracy.", "definitions": "The Hall tensor R is that of E = (R B) × J, and is negative for electrons. Its mean is a third of its trace. The Hall density is 1/|eR|, from that mean, and counts the carriers only for a single round pocket. ρλ is the resistivity times an equal path, and its mean is that of the mean conductivity. The Hall mobility is the size of the mean R over the mean resistivity, so in an anisotropic metal it mixes directions. It's left out where the anisotropy is extreme, or puts it above the mobility for every choice of axes. The ballistic conductance is per area of the named plane. x lies along a, y in the plane of a and b, and z at right angles to both.", "tests": "Our tests, as shares of a Hall tensor's largest component (or of 0.5e-10 m³/C, if that is more), for assumed scattering: in the main method, finer meshes and sheets moved about 4,000 metals' tensors at 0 K by a median 0.3%, about one in 100 by over 10%, and the worst by 56%. Our own sum over the triangles stands in for the orbits where the usual sheets failed, where ρλ differs over tenfold between directions, or where the tensors at 0 and 295 K lie very far apart. In PBEsol, VASP with BoltzTraP2 repeated 131 cells of up to 8 atoms within a median 2.5% for equal paths and 5% for equal times, though a tenth were over about 20% off, and the worst 73%. The finer settings moved the mean transverse magnetoresistance at 100 T nm by a median 0.3% of itself and up to 20%, where it's over 0.001%. HSE06's k-mesh is twice as coarse as the others', and neither it nor the phonons' meshes were tested.", "lab_check": "Our Hall coefficients missed their lab check, which was fixed beforehand for equal paths. In 15 nonmagnetic compounds at room temperature, two of them silicides and none an aluminide, the main method's differed from the measured ones by a median 59%, with one sign wrong, and 5 of 14 elements' signs were wrong too. For equal times the compounds' differed by 57%, with no sign wrong. With the phonons' own scattering they differed by 39%, with no sign wrong, in the 14 that gave a value. Most of the measurements are of films or were read off figures, and three doubtful ones were left out. Other studies of three of our worst misses, which we looked for only afterwards, differ from those used by up to tenfold and lie nearer to ours, so these figures may overstate our errors up to twofold.", "series": ["The Pd–Y system: Hall coefficients", "Crystals in R-3 with 1+1+6 Pd and 6 X in the primitive cell: Hall coefficients"], "doubts": ["Some of these results are doubtful; see the notes after them."], "with_the_phonons'_scattering": "Its phonons weren't calculated, so its stability is unchecked too.", "Hall_coefficient_at_295_K_for_assumed_scattering_1e-10_m3_C": {"r²SCAN": {"equal_mean_free_paths": {"field along a": 0.018, "field along c": 2.11, "mean": 0.716}, "equal_relaxation_times": {"field along a": -1.72, "field along c": 0.679, "mean": -0.921}}, "PBEsol": {"equal_mean_free_paths": {"field along a": 0.009, "field along c": 2.37, "mean": 0.795}, "equal_relaxation_times": {"field along a": -1.69, "field along c": 1.07, "mean": -0.767}}, "LAK": {"equal_mean_free_paths": {"field along a": -0.384, "field along c": 2.04, "mean": 0.424}, "equal_relaxation_times": {"field along a": -2.15, "field along c": -0.09, "mean": -1.46}}, "HSE06": {"equal_mean_free_paths": {"field along a": 1.29, "field along c": 4.53, "mean": 2.37}, "equal_relaxation_times": {"field along a": -1.66, "field along c": 1.07, "mean": -0.748}}, "r²SCAN with spin–orbit coupling": {"equal_mean_free_paths": {"field along a": 0.123, "field along c": 1.76, "mean": 0.67}, "equal_relaxation_times": {"field along a": -1.65, "field along c": 0.149, "mean": -1.05}}}, "its_mean_for_equal_paths": {"sign": "All 5 methods with a value have it positive, though they share that assumption.", "range_across_methods_1e-10_m3_C": 1.95, "as_percent_of_their_mean_size": 200.0, "equal_times_give_the_opposite_sign_in": ["r²SCAN", "PBEsol", "LAK", "HSE06", "r²SCAN with spin–orbit coupling"]}, "by_band_in_r²SCAN_for_equal_paths": {"about": "The bands near the Fermi level, upwards in energy, but for those with next to no part. Two that a screw axis sticks together on a face of the zone count as one.", "bands": [{"percent_of_the_conductivity": 12.7, "part_of_the_mean_Hall_coefficient_1e-10_m3_C": 3.05}, {"percent_of_the_conductivity": 36.8, "part_of_the_mean_Hall_coefficient_1e-10_m3_C": 3.47}, {"percent_of_the_conductivity": 49.1, "part_of_the_mean_Hall_coefficient_1e-10_m3_C": -4.81}, {"percent_of_the_conductivity": 1.3, "part_of_the_mean_Hall_coefficient_1e-10_m3_C": -0.817}, {"percent_of_the_conductivity": 0.1, "part_of_the_mean_Hall_coefficient_1e-10_m3_C": -0.176}]}, "magnetoresistance": {"about": "The rise of the resistivity in a field, in % and to no finer than 0.001, for equal paths. It depends only on the field times the path. A mean is over fields and currents along x, y and z. These values have no lab check.", "transverse_mean": {"r²SCAN": {"100 T nm": 3.1, "1000 T nm": 61.0}, "PBEsol": {"100 T nm": 3.2, "1000 T nm": 62.0}, "LAK": {"100 T nm": 3.0, "1000 T nm": 60.0}, "HSE06": {"100 T nm": 2.9, "1000 T nm": 58.0}, "r²SCAN with spin–orbit coupling": {"100 T nm": 2.8, "1000 T nm": 60.0}}, "longitudinal_mean": {"r²SCAN": {"100 T nm": 1.7, "1000 T nm": 29.0}, "PBEsol": {"100 T nm": 1.8, "1000 T nm": 30.0}, "LAK": {"100 T nm": 1.6, "1000 T nm": 28.0}, "HSE06": {"100 T nm": 1.5, "1000 T nm": 27.0}, "r²SCAN with spin–orbit coupling": {"100 T nm": 1.5, "1000 T nm": 28.0}}, "in_r²SCAN_at_100_T_nm": {"field along x": {"current along x": 1.8, "current along y": 3.2, "current along z": 2.8}, "field along y": {"current along x": 3.2, "current along y": 1.8, "current along z": 2.8}, "field along z": {"current along x": 3.4, "current along y": 3.4, "current along z": 1.5}}}, "Fermi_surface": {"r²SCAN": {"rho_lambda_1e-16_ohm_m2": {"along a": 27.2, "along c": 22.9, "mean": 25.6}, "mean_speed_1e5_m_s": 4.48, "ballistic_conductance_1e15_S_m2": {"(0001)": 0.319, "(10-10)": 0.285, "(11-20)": 0.286, "(10-11)": 0.309}}, "PBEsol": {"rho_lambda_1e-16_ohm_m2": {"along a": 27.3, "along c": 22.3, "mean": 25.4}, "mean_speed_1e5_m_s": 4.25, "ballistic_conductance_1e15_S_m2": {"(0001)": 0.324, "(10-10)": 0.285, "(11-20)": 0.285, "(10-11)": 0.314}}, "LAK": {"rho_lambda_1e-16_ohm_m2": {"along a": 26.7, "along c": 24.5, "mean": 25.9}, "mean_speed_1e5_m_s": 4.48, "ballistic_conductance_1e15_S_m2": {"(0001)": 0.305, "(10-10)": 0.287, "(11-20)": 0.287, "(10-11)": 0.298}}, "HSE06": {"rho_lambda_1e-16_ohm_m2": {"along a": 26.4, "along c": 24.1, "mean": 25.6}, "mean_speed_1e5_m_s": 5.2, "ballistic_conductance_1e15_S_m2": {"(0001)": 0.309, "(10-10)": 0.289, "(11-20)": 0.291, "(10-11)": 0.302}}, "r²SCAN with spin–orbit coupling": {"rho_lambda_1e-16_ohm_m2": {"along a": 27.6, "along c": 23.1, "mean": 25.9}, "mean_speed_1e5_m_s": 4.42, "ballistic_conductance_1e15_S_m2": {"(0001)": 0.316, "(10-10)": 0.281, "(11-20)": 0.282, "(10-11)": 0.306}}}, "at_0_K": {"Hall_coefficient_1e-10_m3_C": {"r²SCAN": {"equal_mean_free_paths": {"field along a": 1.59, "field along c": 5.05, "mean": 2.75}, "equal_relaxation_times": {"field along a": -1.64, "field along c": 2.04, "mean": -0.412}}}, "largest_change_of_a_component_with_finer_meshes_and_sheets_in_r²SCAN": {"equal_mean_free_paths": {"1e-10_m3_C": 0.022, "percent_of_the_largest_component": 0.4}, "equal_relaxation_times": {"1e-10_m3_C": 0.022, "percent_of_the_largest_component": 1.1}}}, "copper_calculated_likewise": {"Hall_coefficient_at_295_K_1e-10_m3_C": {"with_the_phonons'_scattering": {"r²SCAN": -0.399, "PBEsol": -0.389, "RPBE": -0.477}, "equal_mean_free_paths": {"r²SCAN": -0.357, "PBEsol": -0.358, "LAK": -0.35, "HSE06": -0.375}, "equal_relaxation_times": {"r²SCAN": -0.452, "PBEsol": -0.453, "LAK": -0.444, "HSE06": -0.472}}, "transverse_magnetoresistance_at_100_T_nm_percent": {"r²SCAN": 0.027, "PBEsol": 0.027, "LAK": 0.027, "HSE06": 0.028}}, "structure_in_r²SCAN": {"conventional_cell": {"lengths_A": [13.2044, 13.2044, 5.7246], "angles_deg": [90.0, 90.0, 120.0]}, "primitive_vectors_A": [[6.6022, 3.8118, 1.9082], [-6.6022, 3.8118, 1.9082], [0.0, -7.6236, 1.9082]], "fractional_sites": [["Y", 0.2773, 0.4061, 0.0267], ["Y", 0.0267, 0.2773, 0.4061], ["Y", 0.4061, 0.0267, 0.2773], ["Y", 0.7227, 0.5939, 0.9733], ["Y", 0.9733, 0.7227, 0.5939], ["Y", 0.5939, 0.9733, 0.7227], ["Pd", 0.0, 0.0, 0.0], ["Pd", 0.5, 0.5, 0.5], ["Pd", 0.7739, 0.9398, 0.4508], ["Pd", 0.4508, 0.7739, 0.9398], ["Pd", 0.9398, 0.4508, 0.7739], ["Pd", 0.2261, 0.0602, 0.5492], ["Pd", 0.5492, 0.2261, 0.0602], ["Pd", 0.0602, 0.5492, 0.2261]]}, "notes_on_the_results": {"doubts": ["In HSE06 the program warned of a possible lower state, with a gap or unpaired spins, though true metals can get that warning too. None was searched for.", "The mean Hall coefficient's sign depends on the scattering: r²SCAN's for equal paths is the opposite of that for equal times, and so may be wrong.", "In r²SCAN its bands' parts of the mean Hall coefficient for equal paths nearly cancel, so unequal scattering could change even its sign.", "In LAK the Hall tensor's terms change sharply with energy, which our row of energies may not resolve, so at 295 K it may be 10% off or more."]}, "run_times": ["r²SCAN relaxation of the crystal, with a search for lower electronic states, in our DFT code (14 atoms): 791 s on 32 vCPUs (Intel Xeon).", "r²SCAN Fermi sheets at 295 K, with their orbits in a magnetic field, in our DFT code, in which at least one calculation stopped for want of memory: 192 s on 16 vCPUs (AMD EPYC).", "r²SCAN Fermi sheets at 295 K, with their orbits in a magnetic field, in our DFT code (14 atoms): 293 s on 16 vCPUs (Intel Xeon).", "r²SCAN Fermi sheets at 0 K, with their orbits in a magnetic field, in our DFT code, 2 runs (14 atoms): 79 to 154 s each on 16 vCPUs (AMD EPYC).", "PBEsol Fermi sheets at 295 K, with their orbits in a magnetic field, in our DFT code, in which at least one calculation stopped for want of memory: 418 s on 16 vCPUs (Intel Xeon).", "PBEsol Fermi sheets at 295 K, with their orbits in a magnetic field, in our DFT code (14 atoms): 107 s on 16 vCPUs (AMD EPYC).", "LAK Fermi sheets at 295 K, with their orbits in a magnetic field, in our DFT code, in which at least one calculation stopped for want of memory: 307 s on 16 vCPUs (Intel Xeon).", "LAK Fermi sheets at 295 K, with their orbits in a magnetic field, in our DFT code (14 atoms): 113 s on 16 vCPUs (Intel Xeon).", "HSE06 Fermi sheets at 295 K, with their orbits in a magnetic field, in our DFT code, in which at least one calculation stopped for want of memory: 582 s on 16 vCPUs (Intel Xeon).", "HSE06 Fermi sheets at 295 K, with their orbits in a magnetic field, in our DFT code (14 atoms): 132 s on 16 vCPUs (AMD EPYC).", "r²SCAN with spin–orbit coupling Fermi sheets at 295 K, with their orbits in a magnetic field, in our DFT code, in which at least one calculation stopped for want of memory: 777 s on 16 vCPUs (AMD EPYC).", "r²SCAN with spin–orbit coupling Fermi sheets at 295 K, with their orbits in a magnetic field, in our DFT code (14 atoms): 307 s on 16 vCPUs (Intel Xeon).", "r²SCAN Fermi sheets at 295 K, for the sum over their triangles, in our DFT code (14 atoms): 905 s on 16 vCPUs (AMD EPYC).", "PBEsol Fermi sheets at 295 K, for the sum over their triangles, in our DFT code (14 atoms): 1,085 s on 16 vCPUs (Intel Xeon).", "LAK Fermi sheets at 295 K, for the sum over their triangles, in our DFT code (14 atoms): 587 s on 16 vCPUs (AMD EPYC).", "HSE06 Fermi sheets at 295 K, for the sum over their triangles, in our DFT code (14 atoms): 1,769 s on 16 vCPUs (AMD EPYC).", "r²SCAN with spin–orbit coupling Fermi sheets at 295 K, for the sum over their triangles, in our DFT code, in which at least one calculation stopped for want of memory: 479 s on 16 vCPUs (Intel Xeon).", "r²SCAN with spin–orbit coupling Fermi sheets at 295 K, for the sum over their triangles, in our DFT code (14 atoms): 2,821 s on 32 vCPUs (Intel Xeon)."]}